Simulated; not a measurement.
{"formula": "BaBiO3", "space_group": "Fm-3m", "property": "thermal expansion", "method": {"name": "harmonic phonons by finite displacements in r²SCAN", "program": "Our DFT code for the forces and phonopy 4.13 for the interpolation, with our own scripts for the force constants and sums", "known_error": "In our tests of r²SCAN, 11 of 136 crystals with a measured structure had an imaginary mode, and in 7 crystals whose lowest mode was at 20i to 73i cm⁻¹, VASP's lay within 9 cm⁻¹ of it."}, "notes": ["The electrons are smeared by 0.15 eV, which weakens any anomaly that comes from the Fermi surface.", "In a metal an imaginary mode can depend on the functional: in our test on a compound without moments, one of about 70i cm⁻¹ in r²SCAN was a real 75 in PBEsol.", "The k-points can move a metal's low modes far: in our tests a denser mesh raised one by half in one metal, and made a large imaginary one real in another.", "The vibrations are calculated without spin–orbit coupling, which can shift them with such heavy atoms."], "caution": "Some of these results are doubtful; see the notes after them.", "values": {"mean_linear_expansion_at_300_K_1e-6_per_K": null}, "structure": {"cell": {"a": 8.742}, "sites": [["Ba", "8c", 0.25, 0.25, 0.25], ["Bi", "4a", 0, 0, 0], ["Bi", "4b", 0.5, 0.5, 0.5], ["O", "24e", 0.2418, 0, 0]], "relaxed_in": "r²SCAN", "starting_structure": "a calculated one from the Materials Project"}, "ground_state": {"method": "r²SCAN", "program": "our DFT code", "energy_above_hull_meV_per_atom": 21, "magnetic_order": "none"}, "notes_on_the_results": {"notes": ["No expansion was calculated, since the quasi-harmonic approximation needs every phonon to be real.", "The imaginary modes weren't calculated again with more k-points, although too few can make one where the bands are steep.", "There are imaginary modes at 3 of the 3 wavevectors that were calculated. The lowest calculated mode is 130i cm⁻¹ at Γ. It has 100% of its kinetic energy on O. O moves furthest. So the crystal, as calculated, would distort at 0 K, unless zero-point motion prevents it. Heat can make such a structure stable, which harmonic phonons can't show.", "The remaining notes are on the crystal's structure and ground state.", "The crystal lies 21 meV per atom above another structure of this formula, a measured one (COD 2100570) in space group C2/m.", "The ground state's bands, in r²SCAN, touch or overlap only slightly, and that functional can close a real gap."]}, "run_times": {"this_property": ["Our DFT code, r²SCAN single point (10 atoms, 8×8×8 k-mesh): 6 s on 4 vCPUs (AMD EPYC).", "Our DFT code, r²SCAN single point, 12 runs: from 16 s (10 atoms, 8×8×8 k-mesh) to 43 s (20 atoms, 256 k-points) on 16 vCPUs (AMD EPYC), summing to 6.3 min.", "phonopy, phonon spectrum and thermal properties from given force constants (10 atoms): 2 s on 4 vCPUs (AMD EPYC).", "phonopy, phonon density of states from given force constants (10 atoms): 2 s on 4 vCPUs (AMD EPYC).", "Together these used 1.7 vCPU-hours."]}}